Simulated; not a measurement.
{"formula": "Ni2CrSe6", "space_group": "C2/m", "property": "orbital make-up of the electronic states", "method": {"name": "r²SCAN+rVV10, with Löwdin's projections of the states", "program": "our DFT code", "known_error": "In our tests on 61 crystals, our DFT code and VASP agreed within 0.05 eV on a centre and 1 point on a share nine times in ten, but another choice of orbitals often changes a share by 10 to 60% of itself, and typically moves a centre by 0.1 eV, or by 0.3 for an early metal's d and 0.7 for a metal's p."}, "notes": ["Our DFT code projects the states on free atoms' orbitals, made orthogonal by Löwdin's method, and our own script averages over energy, so counts and shares are approximate.", "A shell's centre is the mean energy of the middle 80% of its filled states, over all its element's atoms, and its marks are the means around their 10% and 90% points. Its count includes its share of the bonds, so a formally empty shell has one too.", "Energies are from the Fermi level, and states are counted down to −12 eV, or −17 for Cr 3d and Se 4p. A shell may have gaps between its marks, so its centre is a mean and needn't be a level. Weight in a distant band can pull a mark far out, and the centre too.", "Densities of states are of both spins, and are converged to about 5%, except beside narrow peaks and in dips. Those at the Fermi level are averaged over about 0.1 eV, so beside a steep edge they take in its tail.", "The rest of the states lies in shells that aren't named, such as most elements' outer s, or in no orbital, as between the atoms. Most metals' empty p shells aren't projected on, so their neighbours' counts and shares take in part of that weight.", "These states are calculated without spin–orbit coupling, which would split Se 4p.", "The remaining notes are on the crystal's structure and ground state.", "Without a U, r²SCAN+rVV10 can turn an insulating sulfide or selenide with moments into a metal, as r²SCAN did GaV₄S₈ in our tests, though most such metals had no gap in HSE06 either.", "r²SCAN+rVV10 can give a metal moments that are too large, or that the real one lacks, and can choose the wrong order."], "caution": "The crystal's structure or ground state is in some doubt; see the notes after the results.", "values": {"filled_shells": {"Ni 3d": {"electrons_per_atom": 8.6, "centre_eV": -2.86, "lower_mark_eV": -4.5, "upper_mark_eV": -1.6}, "Cr 3d": {"electrons_per_atom": 4.8, "centre_eV": -2.1, "lower_mark_eV": -5.1, "upper_mark_eV": -0.7}, "Se 4p": {"electrons_per_atom": 4.4, "centre_eV": -3.21, "lower_mark_eV": -5.5, "upper_mark_eV": -0.9}}, "states_at_the_fermi_level_per_eV_per_atom": 0.31, "mean_states_per_eV_per_atom_in_ranges_from_the_fermi_level": {"−1.5 to 0 eV": 0.64, "−0.3 to 0 eV": 0.32, "0 to 0.3 eV": 0.27, "0 to 1.5 eV": 0.61}, "shares_at_the_fermi_level_percent": {"Se 4p": 81, "Cr 3d": 8, "Ni 3d": 8, "the rest": 3}, "states_at_the_fermi_level_per_eV_per_atom_of_its_element": {"Ni 3d": 0.1, "Cr 3d": 0.22, "Se 4p": 0.38}}, "structure": {"cell": {"a": 11.402, "b": 3.51, "c": 11.39, "beta": 128.36}, "sites": [["Ni", "4i", 0.3325, 0, 0.6661], ["Cr", "2a", 0, 0, 0], ["Se", "4i", 0.1014, 0, 0.4212], ["Se", "4i", 0.2464, 0, 0.2555], ["Se", "4i", 0.4233, 0, 0.0955]], "relaxed_in": "r²SCAN+rVV10", "starting_structure": "a calculated one from the Alexandria database"}, "ground_state": {"method": "r²SCAN+rVV10", "program": "our DFT code", "energy_above_hull_meV_per_atom": 39, "magnetic_order": "ferromagnetic", "kind_of_order_is_decided_in_this_method": false}, "notes_on_the_results": {"notes": ["Within 1.5 eV of the Fermi level the density of states, per eV and atom and averaged over about 0.1 eV, is highest (1.02) at −1.30 eV. Within 1.5 eV of the Fermi level it is lowest (0.24) at +0.25 eV.", "The remaining notes are on the crystal's structure and ground state.", "The magnetic order is undecided, since the lowest states are too close to rank with confidence."]}, "run_times": {"this_property": ["Our DFT code, r²SCAN+rVV10 single point with density of states (9 atoms, 11×11×11 k-mesh, 20×20×20 k-mesh for the density of states, spin-polarised): 5.7 min on 16 vCPUs (AMD EPYC)."]}}